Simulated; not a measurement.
{"series": "Core levels after adsorption of SiMe3(OH) on the close-packed faces of bare metals", "what_changes": "the metal", "about": "These values are gathered from the members' own records, and the series may have further members that aren't given here. A pair of members is compared in the methods that have both. The methods disagree on it if two put it in opposite orders, each by more than any stated margin, and it's otherwise too close to tell if one is within that margin. Signs are counted likewise. A percentage is null where the mean size is within the margin. Agreement between methods doesn't show that they're right.", "quantities": [{"quantity": "Si 2p3/2 binding energy from the Fermi level, in eV", "methods_and_checks": ["Plane-wave PAW DFT in VASP 6.6.1, as the difference of total energies with and without a core hole, corrected on a surface for the hole's periodic images. Each functional takes the same structure, which r²SCAN+rVV10 in our DFT code relaxed, mostly from a learned potential's proposal. Each element's binding energies are tied to one measured line, so the functionals' agreement on their size shows little, and it's their changes between members that test them. The runs have a frozen core, and on our test molecules r²SCAN's 2p shifts of Al, Si, P and S were on average 6 to 7% larger than all-electron PySCF's, by up to 0.6 eV, and some metals' were off by as large a share or more. A small shift whose initial- and final-state parts nearly cancel can be off by a larger one. A member with unlike atoms of an element gives the sort that its note names. Unless the quantity names an element, that atom can be of another element from one member to the next, as the one that binds comes first. Outside metals each face has its own zero, its vacuum level, so a change of binding energy between faces includes that of their potentials, and spectra wouldn't show it as it stands. Members can differ in their site and coverage, and their own records have the known errors."], "members": [{"member": "bare Cu(111)", "note": "2p3/2 of Si in SiMe3(OH), bonded to O and 3 C; its own record has a doubt; its sort is unchecked against measurements. With a hole in every cell the work function is under 2 eV, so the species probably draws too many electrons.", "r²SCAN": 101.35, "RPBE": 101.33, "PBEsol": 101.19}, {"member": "bare Mo(110)", "note": "2p3/2 of Si in SiMe3(OH), bonded to O and 3 C; its own record has a doubt; its sort is unchecked against measurements. With a hole in every cell the work function is under 2 eV, so the species probably draws too many electrons.", "r²SCAN": 101.63, "RPBE": 101.59, "PBEsol": 101.49}, {"member": "bare Ru(0001)", "note": "2p3/2 of Si in SiMe3(OH), bonded to O and 3 C; its own record has a doubt; its sort is unchecked against measurements. With a hole in every cell the work function is under 2 eV, so the species probably draws too many electrons.", "r²SCAN": 101.25, "RPBE": 101.2, "PBEsol": 101.06}, {"member": "bare Rh(111)", "note": "2p3/2 of Si in SiMe3(OH), bonded to O and 3 C; its own record has a doubt; its sort is unchecked against measurements. With a hole in every cell the work function is under 2 eV, so the species probably draws too many electrons.", "r²SCAN": 101.13, "RPBE": 101.07, "PBEsol": 100.92}, {"member": "bare Ir(111)", "note": "2p3/2 of Si in SiMe3(OH), bonded to O and 3 C; its sort is unchecked against measurements", "r²SCAN": 100.92, "RPBE": 100.92, "PBEsol": 100.8}], "agreement": {"margin": 0.1, "all methods": {"on_each_member's_sign": {"agree": 5, "disagree": 0}, "on_each_pair's_order": {"agree": 9, "disagree": 0, "too_close_to_tell": 1}}, "RPBE against r²SCAN": {"on_each_member's_sign": {"agree": 5, "disagree": 0}, "on_each_pair's_order": {"agree": 9, "disagree": 0, "too_close_to_tell": 1}, "mean_difference": -0.034, "mean_absolute_difference_as_percent_of_the_mean_size": 0.0, "mean_absolute_difference_in_changes_between_members_as_percent_of_their_mean_size": 9.1}, "PBEsol against r²SCAN": {"on_each_member's_sign": {"agree": 5, "disagree": 0}, "on_each_pair's_order": {"agree": 9, "disagree": 0, "too_close_to_tell": 1}, "mean_difference": -0.164, "mean_absolute_difference_as_percent_of_the_mean_size": 0.2, "mean_absolute_difference_in_changes_between_members_as_percent_of_their_mean_size": 14.0}}}, {"quantity": "shift from free SiMe3(OH)'s Si bonded to O and 3 C, in eV", "methods_and_checks": ["Plane-wave PAW DFT in VASP 6.6.1, as the difference of total energies with and without a core hole, corrected on a surface for the hole's periodic images. Each functional takes the same structure, which r²SCAN+rVV10 in our DFT code relaxed, mostly from a learned potential's proposal. Each element's binding energies are tied to one measured line, so the functionals' agreement on their size shows little, and it's their changes between members that test them. The runs have a frozen core, and on our test molecules r²SCAN's 2p shifts of Al, Si, P and S were on average 6 to 7% larger than all-electron PySCF's, by up to 0.6 eV, and some metals' were off by as large a share or more. A small shift whose initial- and final-state parts nearly cancel can be off by a larger one. A member with unlike atoms of an element gives the sort that its note names. Unless the quantity names an element, that atom can be of another element from one member to the next, as the one that binds comes first. Outside metals each face has its own zero, its vacuum level, so a change of binding energy between faces includes that of their potentials, and spectra wouldn't show it as it stands. Members can differ in their site and coverage, and their own records have the known errors."], "members": [{"member": "bare Cu(111)", "note": "2p3/2 of Si in SiMe3(OH), bonded to O and 3 C; counted from free SiMe3(OH)'s Si bonded to O and 3 C; its own record has a doubt; its sort is unchecked against measurements. With a hole in every cell the work function is under 2 eV, so the species probably draws too many electrons.", "r²SCAN": -0.28, "RPBE": -0.45, "PBEsol": -0.35}, {"member": "bare Mo(110)", "note": "2p3/2 of Si in SiMe3(OH), bonded to O and 3 C; counted from free SiMe3(OH)'s Si bonded to O and 3 C; its own record has a doubt; its sort is unchecked against measurements. With a hole in every cell the work function is under 2 eV, so the species probably draws too many electrons.", "r²SCAN": -0.21, "RPBE": -0.35, "PBEsol": -0.23}, {"member": "bare Ru(0001)", "note": "2p3/2 of Si in SiMe3(OH), bonded to O and 3 C; counted from free SiMe3(OH)'s Si bonded to O and 3 C; its own record has a doubt; its sort is unchecked against measurements. With a hole in every cell the work function is under 2 eV, so the species probably draws too many electrons.", "r²SCAN": -0.17, "RPBE": -0.32, "PBEsol": -0.23}, {"member": "bare Rh(111)", "note": "2p3/2 of Si in SiMe3(OH), bonded to O and 3 C; counted from free SiMe3(OH)'s Si bonded to O and 3 C; its own record has a doubt; its sort is unchecked against measurements. With a hole in every cell the work function is under 2 eV, so the species probably draws too many electrons.", "r²SCAN": -0.2, "RPBE": -0.35, "PBEsol": -0.25}, {"member": "bare Ir(111)", "note": "2p3/2 of Si in SiMe3(OH), bonded to O and 3 C; counted from free SiMe3(OH)'s Si bonded to O and 3 C; its sort is unchecked against measurements", "r²SCAN": 0.01, "RPBE": -0.11, "PBEsol": -0.01}], "agreement": {"margin": 0.1, "all methods": {"on_each_member's_sign": {"agree": 4, "disagree": 0, "too_close_to_tell": 1}, "on_each_pair's_order": {"agree": 5, "disagree": 0, "too_close_to_tell": 5}}, "RPBE against r²SCAN": {"on_each_member's_sign": {"agree": 4, "disagree": 0, "too_close_to_tell": 1}, "on_each_pair's_order": {"agree": 5, "disagree": 0, "too_close_to_tell": 5}, "mean_difference": -0.146, "mean_absolute_difference_as_percent_of_the_mean_size": 83.9, "mean_absolute_difference_in_changes_between_members_as_percent_of_their_mean_size": 17.7}, "PBEsol against r²SCAN": {"on_each_member's_sign": {"agree": 4, "disagree": 0, "too_close_to_tell": 1}, "on_each_pair's_order": {"agree": 5, "disagree": 0, "too_close_to_tell": 5}, "mean_difference": -0.044, "mean_absolute_difference_as_percent_of_the_mean_size": 25.3, "mean_absolute_difference_in_changes_between_members_as_percent_of_their_mean_size": 22.6}}}, {"quantity": "O 1s binding energy from the Fermi level, in eV", "methods_and_checks": ["Plane-wave PAW DFT in VASP 6.6.1, as the difference of total energies with and without a core hole, corrected on a surface for the hole's periodic images. Each functional takes the same structure, which r²SCAN+rVV10 in our DFT code relaxed, mostly from a learned potential's proposal. Each element's binding energies are tied to one measured line, so the functionals' agreement on their size shows little, and it's their changes between members that test them. The runs have a frozen core, and on our test molecules r²SCAN's 2p shifts of Al, Si, P and S were on average 6 to 7% larger than all-electron PySCF's, by up to 0.6 eV, and some metals' were off by as large a share or more. A small shift whose initial- and final-state parts nearly cancel can be off by a larger one. A member with unlike atoms of an element gives the sort that its note names. Unless the quantity names an element, that atom can be of another element from one member to the next, as the one that binds comes first. Outside metals each face has its own zero, its vacuum level, so a change of binding energy between faces includes that of their potentials, and spectra wouldn't show it as it stands. Members can differ in their site and coverage, and their own records have the known errors."], "members": [{"member": "bare Cu(111)", "note": "1s of O in SiMe3(OH), bonded to H and Si, and to Cu of the surface; its sort is unchecked against measurements", "r²SCAN": 532.4, "RPBE": 532.34, "PBEsol": 532.32}, {"member": "bare Mo(110)", "note": "1s of O in SiMe3(OH), bonded to H and Si, and to Mo of the surface; its sort is unchecked against measurements", "r²SCAN": 532.78, "RPBE": 532.71, "PBEsol": 532.74}, {"member": "bare Ru(0001)", "note": "1s of O in SiMe3(OH), bonded to H and Si, and to Ru of the surface; its sort is unchecked against measurements", "r²SCAN": 532.41, "RPBE": 532.33, "PBEsol": 532.34}, {"member": "bare Rh(111)", "note": "1s of O in SiMe3(OH), bonded to H and Si, and to Rh of the surface; its sort is unchecked against measurements", "r²SCAN": 532.32, "RPBE": 532.23, "PBEsol": 532.22}, {"member": "bare Ir(111)", "note": "1s of O in SiMe3(OH), bonded to H and Si, and to Ir of the surface; its sort is unchecked against measurements", "r²SCAN": 532.17, "RPBE": 532.13, "PBEsol": 532.15}], "agreement": {"margin": 0.1, "all methods": {"on_each_member's_sign": {"agree": 5, "disagree": 0}, "on_each_pair's_order": {"agree": 6, "disagree": 0, "too_close_to_tell": 4}}, "RPBE against r²SCAN": {"on_each_member's_sign": {"agree": 5, "disagree": 0}, "on_each_pair's_order": {"agree": 6, "disagree": 0, "too_close_to_tell": 4}, "mean_difference": -0.068, "mean_absolute_difference_as_percent_of_the_mean_size": 0.0, "mean_absolute_difference_in_changes_between_members_as_percent_of_their_mean_size": 9.2}, "PBEsol against r²SCAN": {"on_each_member's_sign": {"agree": 5, "disagree": 0}, "on_each_pair's_order": {"agree": 6, "disagree": 0, "too_close_to_tell": 4}, "mean_difference": -0.062, "mean_absolute_difference_as_percent_of_the_mean_size": 0.0, "mean_absolute_difference_in_changes_between_members_as_percent_of_their_mean_size": 15.3}}}, {"quantity": "shift from free SiMe3(OH)'s O bonded to H and Si, in eV", "methods_and_checks": ["Plane-wave PAW DFT in VASP 6.6.1, as the difference of total energies with and without a core hole, corrected on a surface for the hole's periodic images. Each functional takes the same structure, which r²SCAN+rVV10 in our DFT code relaxed, mostly from a learned potential's proposal. Each element's binding energies are tied to one measured line, so the functionals' agreement on their size shows little, and it's their changes between members that test them. The runs have a frozen core, and on our test molecules r²SCAN's 2p shifts of Al, Si, P and S were on average 6 to 7% larger than all-electron PySCF's, by up to 0.6 eV, and some metals' were off by as large a share or more. A small shift whose initial- and final-state parts nearly cancel can be off by a larger one. A member with unlike atoms of an element gives the sort that its note names. Unless the quantity names an element, that atom can be of another element from one member to the next, as the one that binds comes first. Outside metals each face has its own zero, its vacuum level, so a change of binding energy between faces includes that of their potentials, and spectra wouldn't show it as it stands. Members can differ in their site and coverage, and their own records have the known errors."], "members": [{"member": "bare Cu(111)", "note": "1s of O in SiMe3(OH), bonded to H and Si, and to Cu of the surface; counted from free SiMe3(OH)'s O bonded to H and Si; its sort is unchecked against measurements", "r²SCAN": -0.88, "RPBE": -1.09, "PBEsol": -0.9}, {"member": "bare Mo(110)", "note": "1s of O in SiMe3(OH), bonded to H and Si, and to Mo of the surface; counted from free SiMe3(OH)'s O bonded to H and Si; its sort is unchecked against measurements", "r²SCAN": -0.72, "RPBE": -0.88, "PBEsol": -0.66}, {"member": "bare Ru(0001)", "note": "1s of O in SiMe3(OH), bonded to H and Si, and to Ru of the surface; counted from free SiMe3(OH)'s O bonded to H and Si; its sort is unchecked against measurements", "r²SCAN": -0.67, "RPBE": -0.83, "PBEsol": -0.63}, {"member": "bare Rh(111)", "note": "1s of O in SiMe3(OH), bonded to H and Si, and to Rh of the surface; counted from free SiMe3(OH)'s O bonded to H and Si; its sort is unchecked against measurements", "r²SCAN": -0.67, "RPBE": -0.83, "PBEsol": -0.63}, {"member": "bare Ir(111)", "note": "1s of O in SiMe3(OH), bonded to H and Si, and to Ir of the surface; counted from free SiMe3(OH)'s O bonded to H and Si; its sort is unchecked against measurements", "r²SCAN": -0.4, "RPBE": -0.55, "PBEsol": -0.35}], "agreement": {"margin": 0.1, "all methods": {"on_each_member's_sign": {"agree": 5, "disagree": 0}, "on_each_pair's_order": {"agree": 7, "disagree": 0, "too_close_to_tell": 3}}, "RPBE against r²SCAN": {"on_each_member's_sign": {"agree": 5, "disagree": 0}, "on_each_pair's_order": {"agree": 7, "disagree": 0, "too_close_to_tell": 3}, "mean_difference": -0.168, "mean_absolute_difference_as_percent_of_the_mean_size": 25.1, "mean_absolute_difference_in_changes_between_members_as_percent_of_their_mean_size": 11.9}, "PBEsol against r²SCAN": {"on_each_member's_sign": {"agree": 5, "disagree": 0}, "on_each_pair's_order": {"agree": 7, "disagree": 0, "too_close_to_tell": 3}, "mean_difference": 0.034, "mean_absolute_difference_as_percent_of_the_mean_size": 6.3, "mean_absolute_difference_in_changes_between_members_as_percent_of_their_mean_size": 16.8}}}, {"quantity": "C 1s binding energy from the Fermi level, in eV", "methods_and_checks": ["Plane-wave PAW DFT in VASP 6.6.1, as the difference of total energies with and without a core hole, corrected on a surface for the hole's periodic images. Each functional takes the same structure, which r²SCAN+rVV10 in our DFT code relaxed, mostly from a learned potential's proposal. Each element's binding energies are tied to one measured line, so the functionals' agreement on their size shows little, and it's their changes between members that test them. The runs have a frozen core, and on our test molecules r²SCAN's 2p shifts of Al, Si, P and S were on average 6 to 7% larger than all-electron PySCF's, by up to 0.6 eV, and some metals' were off by as large a share or more. A small shift whose initial- and final-state parts nearly cancel can be off by a larger one. A member with unlike atoms of an element gives the sort that its note names. Unless the quantity names an element, that atom can be of another element from one member to the next, as the one that binds comes first. Outside metals each face has its own zero, its vacuum level, so a change of binding energy between faces includes that of their potentials, and spectra wouldn't show it as it stands. Members can differ in their site and coverage, and their own records have the known errors."], "members": [{"member": "bare Cu(111)", "note": "1s of C in SiMe3(OH), bonded to 3 H and Si; its own record has a doubt; its sort is unchecked against measurements. With a hole in every cell the work function is under 2 eV, so the species probably draws too many electrons.", "r²SCAN": 284.25, "RPBE": 284.33, "PBEsol": 284.2}, {"member": "bare Mo(110)", "note": "1s of C in SiMe3(OH), bonded to 3 H and Si; its sort is unchecked against measurements", "r²SCAN": 284.38, "RPBE": 284.44, "PBEsol": 284.34}, {"member": "bare Ru(0001)", "note": "1s of C in SiMe3(OH), bonded to 3 H and Si; its sort is unchecked against measurements", "r²SCAN": 284.01, "RPBE": 284.05, "PBEsol": 283.92}, {"member": "bare Rh(111)", "note": "1s of C in SiMe3(OH), bonded to 3 H and Si; its sort is unchecked against measurements", "r²SCAN": 283.93, "RPBE": 283.95, "PBEsol": 283.81}, {"member": "bare Ir(111)", "note": "1s of C in SiMe3(OH), bonded to 3 H and Si; its sort is unchecked against measurements", "r²SCAN": 283.74, "RPBE": 283.84, "PBEsol": 283.72}], "agreement": {"margin": 0.1, "all methods": {"on_each_member's_sign": {"agree": 5, "disagree": 0}, "on_each_pair's_order": {"agree": 8, "disagree": 0, "too_close_to_tell": 2}}, "RPBE against r²SCAN": {"on_each_member's_sign": {"agree": 5, "disagree": 0}, "on_each_pair's_order": {"agree": 9, "disagree": 0, "too_close_to_tell": 1}, "mean_difference": 0.06, "mean_absolute_difference_as_percent_of_the_mean_size": 0.0, "mean_absolute_difference_in_changes_between_members_as_percent_of_their_mean_size": 12.5}, "PBEsol against r²SCAN": {"on_each_member's_sign": {"agree": 5, "disagree": 0}, "on_each_pair's_order": {"agree": 8, "disagree": 0, "too_close_to_tell": 2}, "mean_difference": -0.064, "mean_absolute_difference_as_percent_of_the_mean_size": 0.0, "mean_absolute_difference_in_changes_between_members_as_percent_of_their_mean_size": 15.6}}}, {"quantity": "shift from free SiMe3(OH)'s C bonded to 3 H and Si, in eV", "methods_and_checks": ["Plane-wave PAW DFT in VASP 6.6.1, as the difference of total energies with and without a core hole, corrected on a surface for the hole's periodic images. Each functional takes the same structure, which r²SCAN+rVV10 in our DFT code relaxed, mostly from a learned potential's proposal. Each element's binding energies are tied to one measured line, so the functionals' agreement on their size shows little, and it's their changes between members that test them. The runs have a frozen core, and on our test molecules r²SCAN's 2p shifts of Al, Si, P and S were on average 6 to 7% larger than all-electron PySCF's, by up to 0.6 eV, and some metals' were off by as large a share or more. A small shift whose initial- and final-state parts nearly cancel can be off by a larger one. A member with unlike atoms of an element gives the sort that its note names. Unless the quantity names an element, that atom can be of another element from one member to the next, as the one that binds comes first. Outside metals each face has its own zero, its vacuum level, so a change of binding energy between faces includes that of their potentials, and spectra wouldn't show it as it stands. Members can differ in their site and coverage, and their own records have the known errors."], "members": [{"member": "bare Cu(111)", "note": "1s of C in SiMe3(OH), bonded to 3 H and Si; counted from free SiMe3(OH)'s C bonded to 3 H and Si (the one at 289.81 eV in r²SCAN, 1.86 Å from its heavy neighbour); its own record has a doubt; its sort is unchecked against measurements. With a hole in every cell the work function is under 2 eV, so the species probably draws too many electrons. Of its like atoms that share a line, only the one with the hole gives the shift. They differ in the gas, so a step to another member can include a change of atom.", "r²SCAN": -0.71, "RPBE": -0.84, "PBEsol": -0.74}, {"member": "bare Mo(110)", "note": "1s of C in SiMe3(OH), bonded to 3 H and Si; counted from free SiMe3(OH)'s C bonded to 3 H and Si; its sort is unchecked against measurements", "r²SCAN": -0.85, "RPBE": -0.95, "PBEsol": -0.83}, {"member": "bare Ru(0001)", "note": "1s of C in SiMe3(OH), bonded to 3 H and Si; counted from free SiMe3(OH)'s C bonded to 3 H and Si (the one at 289.81 eV in r²SCAN, 1.86 Å from its heavy neighbour); its sort is unchecked against measurements. Of its like atoms that share a line, only the one with the hole gives the shift. They differ in the gas, so a step to another member can include a change of atom.", "r²SCAN": -0.75, "RPBE": -0.86, "PBEsol": -0.77}, {"member": "bare Rh(111)", "note": "1s of C in SiMe3(OH), bonded to 3 H and Si; counted from free SiMe3(OH)'s C bonded to 3 H and Si; its sort is unchecked against measurements", "r²SCAN": -0.8, "RPBE": -0.91, "PBEsol": -0.82}, {"member": "bare Ir(111)", "note": "1s of C in SiMe3(OH), bonded to 3 H and Si; counted from free SiMe3(OH)'s C bonded to 3 H and Si; its sort is unchecked against measurements", "r²SCAN": -0.56, "RPBE": -0.64, "PBEsol": -0.55}], "agreement": {"margin": 0.1, "all methods": {"on_each_member's_sign": {"agree": 5, "disagree": 0}, "on_each_pair's_order": {"agree": 4, "disagree": 0, "too_close_to_tell": 6}}, "RPBE against r²SCAN": {"on_each_member's_sign": {"agree": 5, "disagree": 0}, "on_each_pair's_order": {"agree": 5, "disagree": 0, "too_close_to_tell": 5}, "mean_difference": -0.106, "mean_absolute_difference_as_percent_of_the_mean_size": 14.4, "mean_absolute_difference_in_changes_between_members_as_percent_of_their_mean_size": 16.4}, "PBEsol against r²SCAN": {"on_each_member's_sign": {"agree": 5, "disagree": 0}, "on_each_pair's_order": {"agree": 4, "disagree": 0, "too_close_to_tell": 6}, "mean_difference": -0.008, "mean_absolute_difference_as_percent_of_the_mean_size": 2.7, "mean_absolute_difference_in_changes_between_members_as_percent_of_their_mean_size": 19.4}}}, {"quantity": "shift from the substrate's own line, of a surface atom that the species has changed, in eV", "methods_and_checks": ["Plane-wave PAW DFT in VASP 6.6.1, as the difference of total energies with and without a core hole, corrected on a surface for the hole's periodic images. Each functional takes the same structure, which r²SCAN+rVV10 in our DFT code relaxed, mostly from a learned potential's proposal. Each element's binding energies are tied to one measured line, so the functionals' agreement on their size shows little, and it's their changes between members that test them. The runs have a frozen core, and on our test molecules r²SCAN's 2p shifts of Al, Si, P and S were on average 6 to 7% larger than all-electron PySCF's, by up to 0.6 eV, and some metals' were off by as large a share or more. A small shift whose initial- and final-state parts nearly cancel can be off by a larger one. A member with unlike atoms of an element gives the sort that its note names. Unless the quantity names an element, that atom can be of another element from one member to the next, as the one that binds comes first. Outside metals each face has its own zero, its vacuum level, so a change of binding energy between faces includes that of their potentials, and spectra wouldn't show it as it stands. Members can differ in their site and coverage, and their own records have the known errors."], "members": [{"member": "bare Cu(111)", "note": "2p3/2 of surface Cu bonded to 9 Cu, and to O of the species; its sort is unchecked against measurements", "r²SCAN": -0.38, "RPBE": -0.39, "PBEsol": -0.39}, {"member": "bare Mo(110)", "note": "3d5/2 of surface Mo bonded to 10 Mo, and to O of the species; its sort is unchecked against measurements", "r²SCAN": 0.03, "RPBE": -0.01, "PBEsol": 0.01}, {"member": "bare Ru(0001)", "note": "3d5/2 of surface Ru bonded to 9 Ru, and to O of the species; its sort is unchecked against measurements", "r²SCAN": -0.16, "RPBE": -0.17, "PBEsol": -0.13}, {"member": "bare Rh(111)", "note": "3d5/2 of surface Rh bonded to 9 Rh, and to O of the species; its sort is unchecked against measurements", "r²SCAN": -0.2, "RPBE": -0.24, "PBEsol": -0.22}, {"member": "bare Ir(111)", "note": "4f7/2 of surface Ir bonded to 9 Ir, and to O of the species; its sort is unchecked against measurements", "r²SCAN": -0.16, "RPBE": -0.18, "PBEsol": -0.16}], "agreement": {"margin": 0.1, "all methods": {"on_each_member's_sign": {"agree": 4, "disagree": 0, "too_close_to_tell": 1}, "on_each_pair's_order": {"agree": 7, "disagree": 0, "too_close_to_tell": 3}}, "RPBE against r²SCAN": {"on_each_member's_sign": {"agree": 4, "disagree": 0, "too_close_to_tell": 1}, "on_each_pair's_order": {"agree": 7, "disagree": 0, "too_close_to_tell": 3}, "mean_difference": -0.024, "mean_absolute_difference_as_percent_of_the_mean_size": 12.9, "mean_absolute_difference_in_changes_between_members_as_percent_of_their_mean_size": 10.5}, "PBEsol against r²SCAN": {"on_each_member's_sign": {"agree": 4, "disagree": 0, "too_close_to_tell": 1}, "on_each_pair's_order": {"agree": 7, "disagree": 0, "too_close_to_tell": 3}, "mean_difference": -0.004, "mean_absolute_difference_as_percent_of_the_mean_size": 8.6, "mean_absolute_difference_in_changes_between_members_as_percent_of_their_mean_size": 14.0}}}]}